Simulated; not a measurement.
{"case": "Te in place of Si at the interface of NiSi₂(111) on Si(111), type B", "method": "The results below are calculated by density functional theory, and not measured. Each follows the name of its functional. The learned potential PET-MAD relaxed 152 starting structures. From its lowest and displacements of the best, r²SCAN in our DFT code (PAW, 500 eV, Gaussian smearing of 0.1 eV) relaxed 17 to 0.02 eV/Å on a shifted 3×3 k-mesh, and gave the listed sites' values on 6×6. The slab has a dipole correction. Its two ends are held, at the distance that PET-MAD's relaxation or else the clean cell gave, unless r²SCAN's stress across it was over 0.3 GPa and so reset that. HSE06, also in our DFT code, ran on the whole cell at r²SCAN's structures. Its value is its difference from r²SCAN on 4×4, added to r²SCAN's. Taking that on 3×3 instead moves the energies and shifts that are given by up to 0.03 eV. For 4 of HSE06's sites our DFT code warned that a state with a gap or unpaired electrons might lie lower, which wasn't pursued. Band edges are the bulk crystal's in the same functional, placed in the cell by the potential at its atoms. For the lower density, only each region's lowest site, and any undistorted rival of a distorted one, were relaxed again by r²SCAN in a wider cell, with spin where they had it and values on 3×3. The meshes leave a change of under about 0.03 eV between the densities unresolved. A site has spin only where a moment is given. Nothing has spin–orbit coupling.", "check_against_measurements": "This method failed its check against measurements: r²SCAN missed 14 segregation and partition energies at silicides and germanides by 0.46 eV (root mean square), against 0.28 eV for guessing zero, though nearly all of those rest on one study each and about half weren't at equilibrium. Its shifts at the lowest site missed 22 measured changes in the effective barrier, mostly at unknown densities of dopant, by 0.26 eV, against 0.29 eV for guessing no change, and had the right sign for only 11 of the 15 that were 0.1 eV or more. No measurement tested the segregation energy from the semiconductor's interior, which site is lowest, the barriers themselves, or any value in HSE06 or at the lower density.", "numerical_checks": "In 24 cases at contacts, r²SCAN single points in VASP came within 0.08 eV of our DFT code's for one segregation energy each and any shift, and a finer k-mesh moved those by up to 0.04 eV. A longer search found no lower site for that energy but for a form of Se in Si that only a dense sheet can take. A slab thinner by a fifth moved four dopants' energies at one contact by up to 0.07 eV from the semiconductor's interior and 0.13 eV from the metal's.", "limits": "This is one ordered interface at 0 K, with one dopant atom in each cell. It has no steps, dislocations, vacancies, clusters or second phases, which can dominate a real sample, and nothing tests whether so much of the dopant would dissolve.", "interface": "Calculated figures here are r²SCAN's, unless another method is named. NiSi₂ (fluorite type, space group Fm-3m, with a = 5.39 Å before straining) is laid with its (111) face on Si(111), and its [−1 0 1] direction along the semiconductor's [1 0 −1]. The semiconductor has r²SCAN's own lattice, and the contact is strained to fit it, by +1.1% both along that direction and across it. That leaves it under a mean tension of 2.2 GPa, which a relaxed film lacks. That stress lowers a dopant's energy inside the contact by about 0.07 eV for each 5 Å³ that it adds, and does the opposite for one that shrinks the crystal. The Si ends in a plane of 4 Si. The next plane has 4 Si, and the one over it 4 Ni. The bonds from the semiconductor to the contact, up to 1.2 times the sum of the covalent radii, are 4 Si–Si of 2.36 Å. In type B the silicide is turned by 180° about the normal. Each Ni atom at the interface has seven Si neighbours. The slab has 29 Å of the semiconductor under 14 Å of the contact. The contact's far face is held on the strained crystal's sites, and is bare. Hydrogen closes every bond of the semiconductor's far face. The learned potential PET-MAD searched over where each crystal ends and how the two lie, with single atoms of Ni and Si added or removed, and r²SCAN relaxed 3 of its lowest structures. The lowest with no twin inside the Si was taken. Short anneals with that potential then found no lower arrangement of the same atoms. The search may have missed a lower structure, and kept only abrupt ones, so any mixing or further reaction of the two crystals is left out. The structure wasn't compared with a measured one.", "definitions": "The segregation energy is that of the cell with Te on the lowest site found at the interface, less that with it on the lowest found in one side's interior, both in place of Si. It is negative where the dopant prefers the interface, which reaches from about 4.5 Å under the boundary to 3.4 Å over it. The boundary is the height at which Si, below, meets NiSi₂. The energies in sites count from that lowest site at the interface. Every cell is neutral and has one dopant, so in an interior too the dopants form a sheet. Its carriers can pass to the other side, 1 to 2 nm away, so that reference isn't a bulk crystal's at a set Fermi level. The shift is the doped cell's barrier for electrons less the clean cell's, from the electrostatic potential at the deep atoms of each side, so that it includes any band bending in the first 1 to 2 nm. The barrier for holes changes by as much the other way. A barrier lies between the Fermi level and a band edge of bulk Si, and is negative where the Fermi level is in that band. Te was also tried in place of Ni or as an interstitial, with DFT only where the potential put that near the lowest. Sites that replace different atoms are compared at the chemical potentials that the crystals Si and NiSi₂ set.", "warnings": ["Some of these results are doubtful; see the notes after them."], "dopant_density_in_1e14_per_cm2": 1.95, "segregation_energy_eV": {"from the interior of Si": {"r2SCAN": -1.24, "HSE06": -1.46}, "from the interior of NiSi₂": {"r2SCAN": -2.01, "HSE06": -1.97}}, "electron_barrier_shift_eV": {"r2SCAN": -0.49, "HSE06": -0.58}, "lowest_site_at_the_interface": {"relaxed_in": "r2SCAN", "place": "the first atomic layer of NiSi₂", "sort": "in place of Si", "height_over_the_boundary_A": 0.8, "neighbours": "3 Ni at 2.52 to 2.53 Å and 1 Si at 2.53 Å", "replaces_atom": 79}, "partition_energy_eV": {"inside NiSi₂ less inside Si": {"r2SCAN": 0.78, "HSE06": 0.51}}, "barriers_eV": {"r2SCAN": {"clean": {"for electrons": 0.69, "for holes": 0.09}, "doped": {"for electrons": 0.2, "for holes": 0.58}}, "HSE06": {"clean": {"for electrons": 0.87, "for holes": 0.28}, "doped": {"for electrons": 0.29, "for holes": 0.86}}}, "at_a_lower_density_in_r2SCAN": {"dopant_density_in_1e14_per_cm2": 0.49, "segregation_energy_eV": {"from the interior of Si": -1.29, "from the interior of NiSi₂": -2.02}, "electron_barrier_shift_eV": -0.11, "neighbours_at_the_interface": "3 Ni at 2.52 to 2.53 Å and 1 Si at 2.53 Å"}, "sites": [{"relaxed_in": "r2SCAN", "place": "the interior of Si", "sort": "in place of Si", "height_over_the_boundary_A": -14.5, "neighbours": "4 Si at 2.62 to 2.74 Å", "replaces_atom": 36, "counts_as_the_interface": false, "energy_eV": {"r2SCAN": 1.24, "HSE06": 1.46}, "raises_the_upper_ends_levels_against_the_lowers_by_eV": {"r2SCAN": 0.76}}, {"relaxed_in": "r2SCAN", "place": "the sixth atomic layer of Si", "sort": "in place of Si", "height_over_the_boundary_A": -8.3, "neighbours": "4 Si at 2.62 to 2.70 Å", "replaces_atom": 40, "counts_as_the_interface": false, "energy_eV": {"r2SCAN": 1.15}, "raises_the_upper_ends_levels_against_the_lowers_by_eV": {"r2SCAN": 0.7}}, {"relaxed_in": "r2SCAN", "place": "the third atomic layer of Si", "sort": "in place of Si", "height_over_the_boundary_A": -4.3, "neighbours": "4 Si at 2.65 to 2.67 Å", "replaces_atom": 43, "counts_as_the_interface": true, "energy_eV": {"r2SCAN": 0.89, "HSE06": 1.07}, "electron_barrier_shift_eV": {"r2SCAN": -0.71, "HSE06": -0.87}}, {"relaxed_in": "r2SCAN", "place": "the second atomic layer of Si", "sort": "in place of Si", "height_over_the_boundary_A": -2.0, "neighbours": "4 Si at 2.61 to 2.64 Å", "replaces_atom": 77, "counts_as_the_interface": true, "energy_eV": {"r2SCAN": 0.71}, "electron_barrier_shift_eV": {"r2SCAN": -0.7}}, {"relaxed_in": "r2SCAN", "place": "the first atomic layer of Si", "sort": "in place of Si", "height_over_the_boundary_A": -1.3, "neighbours": "4 Si at 2.62 to 2.68 Å", "replaces_atom": 78, "counts_as_the_interface": true, "energy_eV": {"r2SCAN": 0.52}, "electron_barrier_shift_eV": {"r2SCAN": -0.68}}, {"relaxed_in": "r2SCAN", "place": "the first atomic layer of NiSi₂", "sort": "in place of Si", "height_over_the_boundary_A": 0.8, "neighbours": "3 Ni at 2.52 to 2.53 Å and 1 Si at 2.53 Å", "replaces_atom": 79, "counts_as_the_interface": true, "energy_eV": {"r2SCAN": 0.0, "HSE06": 0.0}, "electron_barrier_shift_eV": {"r2SCAN": -0.49, "HSE06": -0.58}}, {"relaxed_in": "r2SCAN", "place": "the interior of NiSi₂", "sort": "in place of Si", "height_over_the_boundary_A": 7.3, "neighbours": "4 Ni at 2.46 to 2.49 Å and 1 Si at 2.83 Å", "replaces_atom": 105, "counts_as_the_interface": false, "energy_eV": {"r2SCAN": 2.01, "HSE06": 1.97}}, {"relaxed_in": "r2SCAN", "place": "the interior of NiSi₂", "sort": "in place of Si", "height_over_the_boundary_A": 8.8, "neighbours": "4 Ni at 2.46 to 2.48 Å and 2 Si at 2.83 to 2.84 Å", "replaces_atom": 109, "counts_as_the_interface": false, "energy_eV": {"r2SCAN": 2.09}}], "change_in_an_electrons_potential_energy": {"about": "In r²SCAN, with the dopant on that lowest site: the median over the other atoms in slices of 4 Å, against the deep atoms of Si.", "height_over_the_boundary_A": [-30, -27, -22, -17, -14, -10, -6, -2, 2, 6, 10, 14], "eV": [0.0, 0.0, 0.0, 0.0, 0.0, 0.0, -0.03, -0.04, 0.31, 0.43, 0.49, 0.49]}, "structures": {"about": "Cartesian positions in Å, both relaxed in r²SCAN. The doped one has the lowest site at the interface, and began from PET-MAD's relaxed structure. Atoms count from 1.", "cell": [[7.6993, 0.0, 0.0], [-3.8496, 6.6678, 0.0], [0.0, 0.0, 59.7085]], "boundary_z": 38.21, "held_atoms": [1, 2, 8, 9, 15, 16, 22, 23, 29, 30, 31, 32, 111, 113, 114, 121, 123, 124, 131, 133, 134, 141, 143, 144], "clean": ["Si 3.845 2.228 7.995", "Si 5.770 3.340 8.754", "Si -1.931 3.341 11.108", "Si -0.007 4.453 11.895", "Si -0.009 4.453 14.251", "Si 1.916 5.565 15.037", "Si 1.914 5.565 17.394", "Si 1.922 5.563 7.995", "Si -0.003 0.006 8.755", "Si 7.693 0.007 11.109", "Si 1.918 1.119 11.895", "Si 1.916 1.119 14.252", "Si 3.841 2.231 15.037", "Si 3.839 2.231 17.394", "Si -0.003 2.229 7.996", "Si 1.921 3.341 8.756", "Si 1.919 3.341 11.110", "Si 3.843 4.453 11.896", "Si 3.841 4.453 14.252", "Si -1.934 5.565 15.037", "Si -1.935 5.565 17.394", "Si -1.929 5.562 7.995", "Si 3.846 0.006 8.754", "Si 3.843 0.007 11.109", "Si 5.767 1.119 11.895", "Si 5.766 1.119 14.251", "Si -0.009 2.231 15.037", "Si -0.011 2.231 17.394", "H 3.842 2.230 6.500", "H 1.920 5.561 6.500", "H 0.000 2.229 6.501", "H -1.929 5.562 6.500", "Si 7.688 0.009 18.180", "Si 7.686 0.010 20.537", "Si 1.911 1.121 21.322", "Si 1.910 1.122 23.679", "Si 3.834 2.234 24.465", "Si 3.832 2.234 26.822", "Si 5.756 3.346 27.607", "Si 5.755 3.346 29.964", "Si -0.020 4.458 30.750", "Si -0.023 4.459 33.107", "Si 1.902 5.571 33.892", "Si 5.763 3.343 18.180", "Si -1.938 3.343 20.537", "Si -0.013 4.455 21.322", "Si -0.015 4.456 23.679", "Si 1.909 5.567 24.465", "Si 1.907 5.568 26.822", "Si 7.681 0.012 27.607", "Si 7.680 0.012 29.964", "Si 1.905 1.124 30.750", "Si 1.902 1.125 33.107", "Si 3.826 2.237 33.892", "Si 3.839 0.009 18.180", "Si 3.837 0.010 20.537", "Si 5.761 1.121 21.322", "Si 5.759 1.122 23.679", "Si -0.016 2.233 24.465", "Si -0.018 2.234 26.822", "Si 1.907 3.346 27.607", "Si 1.905 3.346 29.964", "Si 3.829 4.458 30.750", "Si 3.827 4.459 33.107", "Si -1.948 5.571 33.892", "Si 1.914 3.343 18.180", "Si 1.912 3.344 20.536", "Si 3.836 4.455 21.322", "Si 3.834 4.456 23.679", "Si -1.941 5.567 24.465", "Si -1.943 5.568 26.822", "Si 3.831 0.012 27.607", "Si 3.830 0.012 29.964", "Si 5.754 1.124 30.750", "Si 5.752 1.125 33.107", "Si -0.023 2.237 33.892", "Si 1.907 5.567 36.251", "Si 7.682 0.010 37.032", "Si 7.652 0.027 39.392", "Ni 1.877 5.584 40.234", "Si 1.863 5.592 42.462", "Si 1.875 1.140 40.777", "Ni -0.063 4.481 43.215", "Si 3.831 2.233 36.251", "Si 5.757 3.344 37.032", "Si 5.728 3.361 39.393", "Ni 3.802 2.250 40.234", "Si 3.788 2.258 42.462", "Si -0.050 4.474 40.777", "Ni 1.862 1.147 43.215", "Si -1.943 5.567 36.251", "Si 3.832 0.010 37.032", "Si 3.803 0.027 39.393", "Ni -1.973 5.584 40.235", "Si -1.987 5.591 42.462", "Si 5.725 1.140 40.777", "Ni 3.787 4.481 43.215", "Si -0.018 2.233 36.251", "Si 1.907 3.344 37.032", "Si 1.878 3.361 39.392", "Ni -0.048 2.250 40.234", "Si -0.062 2.258 42.462", "Si 3.800 4.474 40.777", "Ni 5.712 1.147 43.215", "Si 5.732 1.135 45.525", "Si 1.866 3.367 43.935", "Ni 3.811 0.021 46.274", "Si 3.834 0.008 48.603", "Si -0.035 2.242 47.041", "Ni -1.935 5.562 49.360", "Si -1.929 5.558 51.691", "Si 5.766 1.115 50.157", "Ni 3.845 4.446 52.450", "Si 3.846 0.001 53.209", "Si 3.808 4.469 45.525", "Si 3.790 0.034 43.935", "Ni 1.886 3.355 46.274", "Si 1.909 3.342 48.603", "Si -1.960 5.576 47.041", "Ni -0.011 2.228 49.360", "Si -0.004 2.224 51.691", "Si 3.842 4.449 50.157", "Ni 5.770 1.112 52.450", "Si 1.921 3.335 53.209", "Si 1.883 1.135 45.525", "Si 5.715 3.368 43.935", "Ni 7.661 0.022 46.274", "Si 7.684 0.008 48.603", "Si 3.814 2.242 47.041", "Ni 1.914 5.561 49.360", "Si 1.920 5.558 51.691", "Si 1.917 1.115 50.157", "Ni -0.004 4.446 52.450", "Si 7.695 0.001 53.209", "Si -0.042 4.468 45.525", "Si 7.640 0.033 43.935", "Ni 5.736 3.355 46.274", "Si 5.759 3.342 48.603", "Si 1.890 5.576 47.041", "Ni 3.839 2.228 49.360", "Si 3.845 2.224 51.691", "Si -0.008 4.449 50.157", "Ni 1.921 1.112 52.450", "Si 5.771 3.335 53.209"], "doped": ["Si 3.845 2.228 7.833", "Si 5.770 3.340 8.592", "Si -1.934 3.343 10.946", "Si -0.011 4.455 11.732", "Si -0.015 4.457 14.088", "Si 1.909 5.569 14.873", "Si 1.904 5.571 17.229", "Si 1.922 5.563 7.834", "Si -0.003 0.006 8.593", "Si 7.690 0.009 10.947", "Si 1.915 1.121 11.733", "Si 1.910 1.123 14.089", "Si 3.834 2.235 14.874", "Si 3.829 2.237 17.231", "Si -0.003 2.229 7.835", "Si 1.921 3.341 8.595", "Si 1.916 3.343 10.948", "Si 3.840 4.455 11.733", "Si 3.835 4.457 14.089", "Si -1.940 5.569 14.874", "Si -1.945 5.571 17.230", "Si -1.929 5.562 7.834", "Si 3.846 0.006 8.593", "Si 3.840 0.009 10.947", "Si 5.764 1.121 11.732", "Si 5.760 1.123 14.088", "Si -0.016 2.235 14.873", "Si -0.021 2.238 17.229", "H 3.842 2.230 6.338", "H 1.920 5.561 6.339", "H 0.000 2.229 6.340", "H -1.929 5.562 6.339", "Si 7.677 0.015 18.013", "Si 7.673 0.018 20.368", "Si 1.896 1.129 21.155", "Si 1.891 1.131 23.511", "Si 3.816 2.244 24.288", "Si 3.811 2.246 26.640", "Si 5.730 3.355 27.435", "Si 5.722 3.356 29.790", "Si -0.045 4.472 30.530", "Si -0.049 4.475 32.866", "Si 1.848 5.571 33.703", "Si 5.753 3.349 18.016", "Si -1.951 3.352 20.373", "Si -0.028 4.464 21.160", "Si -0.032 4.466 23.518", "Si 1.893 5.579 24.302", "Si 1.888 5.581 26.660", "Si 7.660 0.025 27.454", "Si 7.655 0.027 29.816", "Si 1.883 1.140 30.597", "Si 1.882 1.145 32.961", "Si 3.798 2.253 33.778", "Si 3.828 0.015 18.016", "Si 3.823 0.017 20.373", "Si 5.748 1.129 21.155", "Si 5.744 1.131 23.511", "Si -0.033 2.243 24.302", "Si -0.038 2.244 26.660", "Si 1.891 3.355 27.435", "Si 1.890 3.355 29.789", "Si 3.805 4.469 30.597", "Si 3.801 4.467 32.961", "Si -1.948 5.571 33.703", "Si 1.903 3.349 18.016", "Si 1.898 3.352 20.373", "Si 3.822 4.465 21.155", "Si 3.817 4.468 23.511", "Si -1.959 5.579 24.302", "Si -1.965 5.581 26.660", "Si 3.810 0.030 27.435", "Si 3.806 0.037 29.790", "Si 5.726 1.141 30.598", "Si 5.718 1.145 32.962", "Si -0.050 2.284 33.703", "Si 1.796 5.550 36.059", "Si 7.641 0.034 36.454", "Te 7.626 0.042 38.989", "Ni 1.856 5.602 40.204", "Si 1.885 5.607 42.451", "Si 1.900 1.182 40.899", "Ni -0.066 4.483 43.132", "Si 3.791 2.257 36.150", "Si 5.706 3.362 36.973", "Si 5.699 3.375 39.372", "Ni 3.775 2.266 40.228", "Si 3.786 2.259 42.489", "Si -0.077 4.490 40.722", "Ni 1.872 1.154 43.256", "Si -1.910 5.549 36.060", "Si 3.792 0.047 36.973", "Si 3.776 0.045 39.372", "Ni -2.006 5.603 40.200", "Si -2.013 5.607 42.446", "Si 5.651 1.182 40.894", "Ni 3.786 4.469 43.256", "Si -0.058 2.338 36.059", "Si 1.874 3.364 36.975", "Si 1.853 3.376 39.376", "Ni -0.073 2.259 40.205", "Si -0.064 2.231 42.451", "Si 3.776 4.432 40.899", "Ni 5.700 1.154 43.254", "Si 5.736 1.133 45.556", "Si 1.849 3.377 43.953", "Ni 3.819 0.005 46.282", "Si 3.843 -0.001 48.612", "Si -0.030 2.239 47.049", "Ni -1.932 5.560 49.365", "Si -1.929 5.558 51.691", "Si 5.769 1.114 50.161", "Ni 3.845 4.446 52.450", "Si 3.846 0.001 53.209", "Si 3.815 4.461 45.557", "Si 3.787 0.024 43.953", "Ni 1.882 3.358 46.282", "Si 1.912 3.340 48.610", "Si -1.955 5.573 47.048", "Ni -0.005 2.224 49.366", "Si -0.004 2.224 51.691", "Si 3.845 4.446 50.162", "Ni 5.770 1.112 52.450", "Si 1.921 3.335 53.209", "Si 1.894 1.133 45.557", "Si 5.722 3.376 43.953", "Ni 7.668 0.018 46.283", "Si 7.692 0.004 48.615", "Si 3.819 2.240 47.035", "Ni 1.921 5.559 49.366", "Si 1.920 5.558 51.691", "Si 1.921 1.114 50.162", "Ni -0.004 4.446 52.450", "Si 7.695 0.001 53.209", "Si -0.037 4.466 45.497", "Si 7.635 0.037 43.959", "Ni 5.754 3.357 46.282", "Si 5.772 3.339 48.612", "Si 1.895 5.573 47.049", "Ni 3.844 2.225 49.352", "Si 3.845 2.224 51.691", "Si -0.005 4.447 50.162", "Ni 1.921 1.112 52.450", "Si 5.771 3.335 53.209"]}, "notes_on_the_results": {"warnings": ["On some of the other sites r²SCAN's Fermi level reaches a band edge, which limits their shifts.", "A form of the main sites' sort that r²SCAN puts up to 0.1 eV lower was set aside, in which an atom beside Te bonds to one beside its copy in the next cell. Where such forms were tried in a wider cell of bulk-like Si, they didn't survive."]}, "run_times": ["r²SCAN relaxation in our DFT code, 19 runs (144 atoms): 118 to 418 s each on 16 vCPUs (AMD EPYC).", "search of the dopant's sites with the learned potential PET-MAD (144 atoms): 557 s on 16 vCPUs (AMD EPYC).", "r²SCAN single point in our DFT code, 22 runs (144 atoms): 84 to 559 s each on 16 vCPUs (AMD EPYC, Intel Xeon).", "HSE06 single point in our DFT code, 10 runs (144 atoms): 219 to 400 s each on 32 vCPUs (AMD EPYC).", "r²SCAN relaxation in our DFT code, 4 runs (576 atoms): 693 to 924 s each on 60 vCPUs (Intel Xeon).", "r²SCAN single point in our DFT code, 4 runs (576 atoms): 679 to 1,235 s each on 60 vCPUs (AMD EPYC, Intel Xeon).", "r²SCAN band edges of a bulk crystal in our DFT code, 2 runs (2 atoms): 5 s each on 16 vCPUs (AMD EPYC).", "HSE06 band edges of a bulk crystal in our DFT code (2 atoms): 7 s on 16 vCPUs (AMD EPYC)."]}